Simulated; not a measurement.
{"formula": "K2CrO4", "space_group": "Pnma", "property": "relaxed structure and ground state", "method": {"name": "r²SCAN+D3", "program": "dft", "in_general": "The crystal is relaxed with density functional theory in a plane-wave PAW code, using r²SCAN+D3, with spin. That is r²SCAN, a meta-GGA functional, with the D3(BJ) correction for dispersion forces. DFT starts from a learned potential's guess (PET-MAD or PET-OMat) where that lies near the starting structure, and from the starting structure too where the guess goes far. A few collinear magnetic orders are tried wherever a moment survives, and the relaxation keeps the starting symmetry unless such an order lowers it. All this is at 0 K, for perfectly ordered crystals, without zero-point energy, spin–orbit coupling or a Hubbard U. D3 adds an attraction between pairs of atoms, whose strength goes by their elements and their numbers of neighbours. It is used with Becke–Johnson damping and without its three-body term. D4 has one, but its pair terms differ too, since they depend on charges and have other fitted numbers. In the binding between layers, chains or molecules, that difference outweighed the triples in about half of 38 crystals that we compared. For some elements the pairs' strength can change abruptly with the number of neighbours, which put steps of up to 75 meV per atom in the energies of their measured crystals as we scaled the cells. Such steps turned up with Cr, Mn, Fe, Co, Ni, Ge, Mo, Tc, Ru, Pd, In, Sn, W, Re, Tl and Pb, though seldom with some of them."}, "notes": ["The dispersion term of r²SCAN+D3 can change abruptly with an atom's number of neighbours. As we scaled measured crystals' cells, this put steps of up to 53 meV per atom in the energies of some with Cr. We didn't check this crystal or its elements' references for such a step. One could make its cell and energy wrong."], "values": {"volume_Å3_per_atom": 16.13, "density_g_per_cm3": 2.86, "formation_energy_eV_per_atom": -2.178, "band_gap_eV": 3.34, "least_direct_gap_eV": 3.34, "magnetic_order": "none"}, "structure": {"cell": {"a": 7.59, "b": 5.797, "c": 10.264}, "sites": [["K", "4c", 0.0155, 0.25, 0.1969], ["K", "4c", 0.3372, 0.25, 0.9126], ["Cr", "4c", 0.2699, 0.25, 0.5775], ["O", "4c", 0.202, 0.25, 0.4254], ["O", "4c", 0.4853, 0.25, 0.5838], ["O", "8d", 0.1923, 0.0194, 0.65]], "relaxed_in": "r²SCAN+D3", "starting_structure": "a measured one from the Crystallography Open Database", "before_relaxation": {"space_group": "Pnma", "cell": {"a": 7.663, "b": 5.922, "c": 10.388}, "sites": [["K", "4c", 0.0111, 0.25, 0.1998], ["K", "4c", 0.3346, 0.25, 0.9145], ["Cr", "4c", 0.271, 0.25, 0.5794], ["O", "4c", 0.1976, 0.25, 0.43], ["O", "4c", 0.4845, 0.25, 0.58], ["O", "8d", 0.1978, 0.0233, 0.6529]]}}, "measured": ["Measured at an unlisted temperature: a = 7.663 Å, b = 5.922 Å and c = 10.388 Å (McGinnety, Acta Crystallographica B, 1972; COD 9007570). The relaxed volume is 4.2% smaller. In the measured cell, the relaxed fractional coordinates put every atom within 0.06 Å of its measured place."], "notes_on_the_results": {"notes": ["Relaxed K₂CrO₄: space group Pnma, 28 atoms in the primitive cell, 16.13 Å³ per atom, 2.86 g/cm³", "Neighbours: K1 has 9 O at 2.69 to 3.12 Å. K2 has 10 O at 2.67 to 3.23 Å [1 more O at 3.56 Å]. Cr has 4 O at 1.64 Å [CrO₄ tetrahedron]. O1 has 1 Cr at 1.64 Å and 5 K at 2.69 to 3.23 Å. O2 has 1 Cr at 1.64 Å and 4 K (1 at 2.67, 1 at 2.89 and 2 at 3.12 Å). O3 has 1 Cr at 1.64 Å and 5 K at 2.72 to 3.20 Å. The shortest K–Cr distance is 3.29 Å and K–K 3.80 Å.", "Formation energy: −2.178 eV per atom, from bcc K (space group Im-3m), antiferromagnetic bcc Cr (space group Im-3m) and O₂ molecules.", "Magnetism: no moments survive from a start with parallel spins.", "Band gap (r²SCAN+D3): 3.34 eV, direct, at Γ."]}, "run_times": {"this_calculation": ["The learned potential PET-OMat, first guess at the structure, which DFT may not use (28 atoms): 11 s on 4 vCPUs (AMD EPYC).", "r²SCAN+D3 single point (28 atoms, 24 k-points, spin-polarised): 73 s on 4 vCPUs (Intel Xeon).", "r²SCAN+D3 single point (28 atoms, 90 k-points): 10 s on 16 vCPUs (Intel Xeon).", "r²SCAN+D3 relaxation (28 atoms, 24 k-points, 7 steps): 38 s on 16 vCPUs (Intel Xeon).", "r²SCAN+D3 single point with band energies, 2 runs (28 atoms, 24 k-points): 8 s (bands at 15 k-points) and 31 s (bands at 57 k-points) on 16 vCPUs (AMD EPYC).", "s-dftd3, D3 dispersion energies at several volumes (28 atoms): 1 s on 4 vCPUs (AMD EPYC).", "Together these used 29 vCPU-minutes."]}}